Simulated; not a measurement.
{"formula": "La3IrSb", "space_group": "Pnma", "property": "relaxed structure and formation energy", "method": {"name": "r²SCAN+rVV10", "program": "dft"}, "notes": ["DFT took every step of the relaxation. No distortion of lower symmetry was looked for, except any that an order of spins or orbitals brings, so the crystal may be unstable against one.", "The values with spin–orbit coupling rest on a further run, with no atom moved and the spins started along c. All the others leave it out.", "The hull is built from a list of measured and predicted phases of these elements, in the same method. Most of those were relaxed by a learned potential and then loosely by DFT, which in a few left the potential's cell as it was.", "In our tests the cohesive energies of 22 transition metals missed by 0.4 eV per atom on average, and a compound carries its elements' errors in proportion.", "The states at the Fermi level are averaged over about 0.1 eV.", "A label such as La1 counts that element's sites, in the structure's order.", "The formation energy is relative to double hcp La, fcc Ir and rhombohedral Sb."], "caution": "Some of these results are doubtful; see the notes after them.", "structure": {"cell": {"a": 8.498, "b": 4.387, "c": 16.625}, "sites": [["La", "4c", 0.0123, 0.25, 0.0974], ["La", "4c", 0.156, 0.25, 0.7032], ["La", "4c", 0.3494, 0.25, 0.9544], ["Ir", "4c", 0.2788, 0.25, 0.5435], ["Sb", "4c", 0.1366, 0.25, 0.2988]], "relaxed_in": "r²SCAN+rVV10", "before_relaxation": {"source": "a calculated one from the Alexandria database", "space_group": "Pnma", "cell": {"a": 8.606, "b": 4.41, "c": 16.579}, "sites": [["La", "4c", 0.0079, 0.25, 0.0974], ["La", "4c", 0.1591, 0.25, 0.7032], ["La", "4c", 0.3492, 0.25, 0.9559], ["Ir", "4c", 0.2857, 0.25, 0.545], ["Sb", "4c", 0.133, 0.25, 0.2995]]}}, "values": {"formation_energy_eV_per_atom": -0.997, "energy_above_hull_meV_per_atom": 32, "cohesive_energy_eV_per_atom": 5.61, "band_gap_eV": 0.0, "states_at_fermi_level_per_eV_per_atom": 0.54, "unenhanced_sommerfeld_coefficient_mJ_per_K2_per_mol_of_atoms": 1.28, "density_g_per_cm3": 7.83, "volume_Å3_per_atom": 30.99, "magnetic_order": "ferromagnetic", "kind_of_order_is_decided_in_this_method": false, "net_moment_μB_per_formula_unit": 0.43, "formation_energy_with_spin_orbit_eV_per_atom": -0.987, "band_gap_with_spin_orbit_eV": 0.0, "states_at_fermi_level_with_spin_orbit_per_eV_per_atom": 0.54, "dimensions_of_bonding": 3, "is_polar": false, "nearest_neighbours_Å": {"La–Ir": 2.85, "La–Sb": 3.23}, "neighbours": {"La1": "3 Ir (2 at 2.96 and 1 at 3.07 Å), 2 Sb at 3.51 and 3.63 Å and 7 La at 3.72 to 3.98 Å", "La2": "1 Ir at 2.85 Å, 4 Sb (2 at 3.23 and 2 at 3.32 Å) and 3 La (1 at 3.70 and 2 at 3.98 Å)", "La3": "3 Ir (2 at 2.86 and 1 at 3.65 Å, the nearest two 100° apart), 2 Sb at 3.39 Å and 6 La (3 at 3.70, 1 at 3.72 and 2 at 3.87 Å)", "Ir": "7 La (6 at 2.85 to 3.07 and 1 at 3.65 Å)", "Sb": "8 La at 3.23 to 3.63 Å"}, "lowest_mixture_of_other_formulas": [{"formula": "La5IrSb2", "space_group": "Pnma", "share_of_atoms": 0.64, "formation_energy_eV_per_atom": -1.083, "structure_is_from": "Alexandria"}, {"formula": "La4Ir3", "space_group": "I-43d", "share_of_atoms": 0.28, "formation_energy_eV_per_atom": -0.721, "structure_is_by_analogy": true}, {"formula": "LaSb", "space_group": "Fm-3m", "share_of_atoms": 0.08, "formation_energy_eV_per_atom": -1.52, "structure_is_from": "the Materials Project"}], "energy_above_that_mixture_meV_per_atom": 20, "lower_form_from_a_second_start": {"space_group": "Pnma", "cell": {"a": 8.486, "b": 4.68, "c": 15.293}, "sites": [["La", "4c", -0.032, 0.25, 0.1], ["La", "4c", 0.1902, 0.25, 0.7162], ["La", "4c", 0.3596, 0.25, 0.9931], ["Ir", "4c", 0.3209, 0.25, 0.562], ["Sb", "4c", 0.0867, 0.25, 0.3214]]}}, "notes_on_the_results": {"notes": ["A second start reached a lower form with another magnetic state, so the kind of order isn't decided.", "Started from a learned potential's guess instead, DFT relaxes the crystal into another form, with space group Pnma and 30.37 Å³ per atom, which is 32 meV per atom lower. That form has no moments.", "Neighbours in that form: La1 has 3 Ir (1 at 2.77 and 2 at 3.00 Å), 2 Sb at 3.45 and 3.53 Å and 7 La (1 at 3.70, 2 at 3.89 and 4 at 3.90 Å). La2 has 1 Ir at 2.61 Å, 4 Sb (2 at 3.37 and 2 at 3.41 Å) and 2 La at 3.90 Å. La3 has 2 Ir at 2.99 Å (103° apart), 5 La (2 at 3.35, 1 at 3.70 and 2 at 3.90 Å) and 3 Sb (1 at 3.43 and 2 at 3.55 Å). Ir has 6 La at 2.61 to 3.00 Å [octahedron, uneven bonds, angles 76 to 103°]. Sb has 9 La at 3.37 to 3.55 Å.", "The other values and the later notes are of the crystal, and not of that form.", "The crystal lies 32 meV per atom above another structure of this formula, one built by analogy with a form of La₃IrBi, in space group Pnma too but with its atoms arranged differently. That structure has a formation energy of −1.028 eV per atom and 30.4 Å³ per atom, and is listed with 20 atoms in its primitive cell. On its own mesh of k-points, that structure's gap is zero in r²SCAN+rVV10.", "The magnetic order is undecided, since a rougher run with opposed spins, which are slight within the atomic spheres, ended near or below parallel spins and wasn't followed up. DFT often gives a metal weak moments that the real one lacks, so this one's may not be real."], "on_the_method": {"known_error": "On compounds with a large volume per atom in our tests, it missed measured formation enthalpies by 0.06 eV per atom and volumes by 1.7% on average. Its competing phases and elements may have used any of our builds. Put on one zero, their energies agreed within 0.13 meV per atom in nine of ten, but about one magnetic run in fifty ended in another state."}}, "run_times": {"relaxation_and_ground_state": ["The learned potential PET-MAD, first guess at the structure, which DFT may not use (20 atoms): 10 s on 4 vCPUs (Intel Xeon).", "r²SCAN+rVV10 single point, 2 runs (20 atoms, 16 k-points, spin-polarised): 92 s each on 4 vCPUs (Intel Xeon).", "r²SCAN+rVV10 single point, 31 runs (20 atoms): from 15 s (60 k-points, light settings) to 98 s (60 k-points, spin-polarised, light settings) on 16 vCPUs, summing to 23 min.", "r²SCAN+rVV10 relaxation, 4 runs (20 atoms): from 54 s (24 k-points, spin-polarised, 4 steps) to 2.7 min (72 k-points, spin-polarised, 6 steps) on 16 vCPUs (Intel Xeon), summing to 5.5 min.", "r²SCAN+rVV10 single point with band energies (20 atoms, 144 k-points, bands at 102 k-points, spin-polarised): 5.4 min on 16 vCPUs (Intel Xeon).", "r²SCAN+rVV10 single point with density of states (20 atoms, 32 k-points, 256-point k-mesh for the density of states, spin-polarised): 81 s on 16 vCPUs (Intel Xeon).", "r²SCAN+rVV10+SOC single point with density of states (20 atoms, 32 k-points, 256-point k-mesh for the density of states): 5.0 min on 16 vCPUs (Intel Xeon).", "Together these used 11 vCPU-hours."]}}